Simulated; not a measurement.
{"formula": "Ag3PSe4", "space_group": "Pmn2_1", "property": "phonon spectrum", "method": {"name": "harmonic phonons by finite displacements in r²SCAN", "program": "The DFT code for the forces and phonopy 4.13 for the interpolation, with our own scripts for the force constants and sums", "known_error": "In our tests of r²SCAN on insulators without moments, the highest optical frequency at Γ, without any longitudinal shift, was typically 1.3% from the measured one (91 crystals) and the entropy at 298 K 1.2% (62), with nine in ten within about 6 and 4%, but one soft polar mode was 30% too low."}, "notes": ["The force constants are from frozen waves at 8 distinct wavevectors, on a superlattice that is at least 13 Å across.", "The LO–TO splitting is from Born charges and ε∞ found by perturbation theory with r²SCAN.", "The optical frequencies at Γ are without the shift of the longitudinal modes.", "The sums over the modes are given whether or not the crystal survives to each temperature, and leave out anharmonicity and thermal expansion.", "An instability between the calculated wavevectors could be missed, as could a weak one to a uniform strain.", "The Debye temperature is that of a Debye spectrum with the same mean frequency, and can lie far from the usual one, which rests on the sound waves.", "The dispersion's lines are in the reciprocal axes of the conventional cell, and run from Γ up to the wave that doubles the primitive cell. A point with * is interpolated, which is least sure for the lowest branches, and can make a real mode imaginary. At ζ = 0 the longitudinal modes have their shift for that direction.", "Wavevectors q are in the reciprocal axes of the conventional cell.", "The remaining notes are on the crystal's structure and ground state.", "r²SCAN puts Cu's and Ag's filled d levels too high, so such a compound's gap is typically 0.6 to 1.1 eV too narrow, and can close."], "caution": "The crystal's structure or ground state is in some doubt; see the notes after the results.", "structure": {"cell": {"a": 7.959, "b": 7.343, "c": 6.674}, "sites": [["Ag", "2a", 0, 0.1622, 0], ["Ag", "4b", 0.2045, 0.2793, 0.3778], ["P", "2a", 0, 0.7984, 0.4077], ["Se", "2a", 0, 0.0645, 0.5694], ["Se", "2a", 0, 0.8105, 0.0744], ["Se", "4b", 0.2252, 0.6372, 0.5032]], "relaxed_in": "r²SCAN", "starting_structure": "a calculated one from the Materials Project"}, "values": {"has_imaginary_modes": false, "highest_frequency_cm-1": 421, "optical_frequencies_at_gamma_cm-1": [18, 26, 29, 33, 38, 41, 44, 46, 49, 52, 54, 57, 59, 59, 67, 91, 94, 96, 109, 110, 114, 120, 124, 127, 129, 139, 141, 153, 156, 157, 167, 168, 171, 178, 182, 185, 189, 218, 219, 375, 384, 390, 395, 396, 417], "highest_longitudinal_frequency_at_gamma_cm-1": 421, "frequencies_at_zone_boundary_cm-1": {"q = (0, 1/2, 0)": [19, 25, 26, 28, 29, 31, 33, 39, 40, 40, 46, 48, 50, 52, 57, 58, 70, 72, 95, 95, 104, 110, 113, 116, 119, 119, 128, 130, 142, 143, 148, 152, 156, 162, 171, 174, 174, 176, 186, 194, 218, 219, 374, 390, 391, 396, 398, 418], "q = (0, 0, 1/2)": [21, 21, 29, 29, 30, 30, 38, 38, 38, 38, 47, 47, 52, 52, 62, 62, 74, 74, 92, 92, 98, 98, 111, 111, 116, 116, 140, 140, 144, 144, 155, 155, 156, 156, 170, 170, 176, 176, 189, 189, 218, 218, 382, 382, 399, 399, 417, 417], "q = (1/2, 1/2, 0)": [22, 22, 30, 30, 32, 32, 38, 38, 44, 44, 48, 48, 57, 57, 63, 63, 76, 76, 91, 91, 108, 108, 108, 108, 118, 118, 129, 129, 149, 149, 153, 153, 158, 158, 169, 169, 173, 173, 192, 192, 217, 217, 380, 380, 391, 391, 405, 405], "q = (0, 1/2, 1/2)": [22, 22, 31, 31, 32, 32, 39, 39, 40, 40, 47, 47, 52, 52, 61, 61, 73, 73, 96, 96, 101, 101, 115, 115, 120, 120, 135, 135, 144, 144, 154, 154, 160, 160, 167, 167, 171, 171, 189, 189, 219, 219, 385, 385, 399, 399, 412, 412], "q = (1/2, 1/2, 1/2)": [24, 24, 30, 30, 35, 35, 39, 39, 44, 44, 51, 51, 57, 57, 58, 58, 78, 78, 93, 93, 101, 101, 115, 115, 128, 128, 132, 132, 150, 150, 152, 152, 160, 160, 161, 161, 170, 170, 191, 191, 217, 217, 389, 389, 391, 391, 409, 409], "q = (1/2, 0, 1/2)": [25, 25, 30, 30, 32, 32, 40, 40, 44, 44, 51, 51, 55, 55, 60, 60, 76, 76, 92, 92, 103, 103, 111, 111, 122, 122, 132, 132, 145, 145, 152, 152, 162, 162, 168, 168, 174, 174, 190, 190, 217, 217, 387, 387, 391, 391, 410, 410], "q = (1/2, 0, 0)": [25, 25, 26, 26, 31, 31, 35, 35, 46, 46, 49, 49, 57, 57, 63, 63, 71, 71, 87, 87, 104, 104, 111, 111, 115, 115, 134, 134, 145, 145, 152, 152, 162, 162, 169, 169, 179, 179, 189, 189, 217, 217, 383, 383, 392, 392, 402, 402]}, "dispersion_cm-1": {"(ζ, 0, 0)": {"ζ = 0": [0, 0, 0, 18, 26, 29, 33, 38, 41, 45, 46, 49, 52, 54, 57, 59, 60, 67, 91, 97, 102, 109, 110, 114, 120, 124, 127, 129, 140, 141, 153, 156, 157, 167, 168, 171, 178, 182, 185, 189, 218, 219, 384, 390, 390, 395, 396, 417], "ζ = 1/4*": [14, 14, 26, 26, 30, 31, 34, 35, 42, 46, 47, 49, 55, 55, 56, 61, 64, 71, 88, 92, 104, 106, 111, 114, 115, 120, 129, 133, 143, 145, 153, 154, 157, 166, 168, 171, 178, 181, 187, 190, 217, 218, 384, 386, 391, 393, 396, 412], "ζ = 1/2": [25, 25, 26, 26, 31, 31, 35, 35, 46, 46, 49, 49, 57, 57, 63, 63, 71, 71, 87, 87, 104, 104, 111, 111, 115, 115, 134, 134, 145, 145, 152, 152, 162, 162, 169, 169, 179, 179, 189, 189, 217, 217, 383, 383, 392, 392, 402, 402]}, "(0, ζ, 0)": {"ζ = 0": [0, 0, 0, 18, 26, 29, 33, 38, 41, 44, 46, 49, 52, 54, 57, 59, 59, 72, 91, 94, 97, 109, 114, 114, 120, 124, 127, 129, 139, 142, 153, 156, 157, 167, 168, 171, 179, 182, 186, 189, 218, 219, 375, 384, 390, 395, 401, 421], "ζ = 1/4*": [13, 15, 21, 28, 30, 31, 38, 38, 40, 43, 43, 50, 50, 51, 54, 59, 60, 73, 93, 96, 99, 111, 113, 116, 121, 122, 127, 128, 141, 142, 152, 153, 156, 165, 170, 171, 177, 180, 185, 192, 218, 219, 374, 387, 390, 395, 401, 419], "ζ = 1/2": [19, 25, 26, 28, 29, 31, 33, 39, 40, 40, 46, 48, 50, 52, 57, 58, 70, 72, 95, 95, 104, 110, 113, 116, 119, 119, 128, 130, 142, 143, 148, 152, 156, 162, 171, 174, 174, 176, 186, 194, 218, 219, 374, 390, 391, 396, 398, 418]}, "(0, 0, ζ)": {"ζ = 0": [0, 0, 0, 18, 26, 29, 33, 38, 41, 44, 46, 49, 54, 55, 58, 59, 59, 67, 94, 96, 97, 109, 110, 114, 122, 124, 127, 129, 139, 141, 153, 156, 157, 167, 168, 172, 178, 182, 185, 191, 218, 219, 375, 384, 395, 396, 403, 417], "ζ = 1/4*": [17, 18, 18, 27, 29, 33, 34, 39, 40, 41, 45, 50, 50, 52, 60, 61, 66, 71, 93, 94, 95, 104, 112, 113, 115, 121, 134, 136, 142, 143, 154, 156, 156, 161, 170, 173, 175, 180, 187, 190, 218, 218, 378, 384, 396, 398, 409, 418], "ζ = 1/2": [21, 21, 29, 29, 30, 30, 38, 38, 38, 38, 47, 47, 52, 52, 62, 62, 74, 74, 92, 92, 98, 98, 111, 111, 116, 116, 140, 140, 144, 144, 155, 155, 156, 156, 170, 170, 176, 176, 189, 189, 218, 218, 382, 382, 399, 399, 417, 417]}}, "density_of_states": {"bin_width_cm-1": 25, "percent_of_modes": [5, 20, 13, 5, 12, 9, 15, 6, 4, 0, 0, 0, 0, 0, 0, 8, 4]}, "mean_frequency_cm-1": 140, "mean_frequency_by_element_cm-1": {"Ag": 70, "P": 347, "Se": 140}, "debye_temperature_of_the_mean_frequency_K": 268, "widest_gap_cm-1": 155, "branch_groups": [{"branches": 18, "range_cm-1": [0, 78], "kinetic_energy_percent": {"Ag": 74, "Se": 24}}, {"branches": 22, "range_cm-1": [86, 194], "kinetic_energy_percent": {"Se": 76, "Ag": 21}}, {"branches": 2, "range_cm-1": [217, 219], "kinetic_energy_percent": {"Se": 98}}, {"branches": 6, "range_cm-1": [374, 421], "kinetic_energy_percent": {"P": 84, "Se": 16}}], "zero_point_energy_meV_per_atom": 26.0, "vibrational_free_energy_meV_per_atom": {"50 K": 24, "100 K": 16, "200 K": -13, "298 K": -52, "600 K": -218, "1000 K": -496}, "vibrational_entropy_J_per_K_mol_atoms": {"50 K": 9.7, "100 K": 20.2, "200 K": 34.2, "298 K": 43.4, "600 K": 60.3, "1000 K": 72.9}, "isochoric_heat_capacity_J_per_K_mol_atoms": {"50 K": 11.8, "100 K": 18.0, "200 K": 22.2, "298 K": 23.6, "600 K": 24.6, "1000 K": 24.8}, "isochoric_specific_heat_at_298_K_J_per_g_K": 0.281, "mean_on_site_force_constant_N_per_m": {"Ag": 45, "P": 242, "Se": 118}, "rms_displacement_along_one_axis_at_298_K_Å": {"Ag": 0.196, "P": 0.116, "Se": 0.146}, "rms_displacement_along_one_axis_at_0_K_Å": {"Ag": 0.057, "P": 0.048, "Se": 0.048}, "rms_displacement_by_axis_at_298_K_Å": {"Ag": {"a": 0.203, "b": 0.187, "c": 0.197}, "P": {"a": 0.118, "b": 0.114, "c": 0.115}, "Se": {"a": 0.152, "b": 0.141, "c": 0.146}}}, "ground_state": {"method": "r²SCAN", "program": "dft", "energy_above_hull_meV_per_atom": 2, "magnetic_order": "none"}, "notes_on_the_results": {"notes": ["The zone's boundary is listed only where a wave doubles the cell. The softest mode there has 51% of its kinetic energy on Ag and 45% on Se, and moves the atoms mostly along a. Ag moves furthest.", "The remaining notes are on the crystal's structure and ground state.", "The crystal's relaxation moved far from the starting structure."]}, "run_times": {"this_property": ["r²SCAN single point, 119 runs: from 32 s (16 atoms, 192 k-points) to 2.6 min (32 atoms, 96 k-points) on 16 vCPUs (AMD EPYC), summing to 3.3 h.", "r²SCAN DFPT permittivity and Born charges with their ground state (16 atoms, 72 k-points, 252-point k-mesh for the density and further k-points of its own for the field's response): 3.0 min on 16 vCPUs (AMD EPYC).", "phonopy, phonon spectrum and thermal properties from given force constants (16 atoms): 5 s on 4 vCPUs (Intel Xeon).", "phonopy, phonon density of states from given force constants (16 atoms): 2 s on 4 vCPUs (Intel Xeon).", "phonopy, phonon dispersion from given force constants (16 atoms): 2 s on 4 vCPUs (Intel Xeon).", "Together these used 53 vCPU-hours."]}}